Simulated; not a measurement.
{"formula": "Mg3As2", "space_group": "P-3m1", "property": "relaxed structure and formation energy", "method": {"name": "r²SCAN", "program": "dft", "known_error": "On compounds other than oxides and halides in our tests, it missed measured formation enthalpies by 0.06 eV per atom and volumes by 1.6% on average. Its competing phases and elements may have used any of our builds. Put on one zero, their energies agreed within 0.13 meV per atom in nine of ten, but about one magnetic run in fifty ended in another state."}, "notes": ["A learned potential took the relaxation's first steps, and DFT finished it. No distortion of lower symmetry was looked for, except any that an order of spins or orbitals brings, so the crystal may be unstable against one.", "The hull is built from a list of measured and predicted phases of these elements, in the same method. Most of those were relaxed by a learned potential and then loosely by DFT, which in a few left the potential's cell as it was.", "A label such as Mg1 counts that element's sites, in the structure's order.", "The formation energy is relative to hcp Mg and black As (not its usual form).", "A real form can lie above another if it is made at high pressure or temperature. DFT can also misrank two forms, as r²SCAN puts rutile above anatase, and hcp Co above bcc.", "The gap in r²SCAN is typically 20 to 30% too narrow, by our tests."], "structure": {"cell": {"a": 4.261, "c": 6.734}, "sites": [["Mg", "1a", 0, 0, 0], ["Mg", "2d", "1/3", "2/3", 0.3579], ["As", "2d", "1/3", "2/3", 0.7669]], "relaxed_in": "r²SCAN", "before_relaxation": {"source": "a calculated one from the Materials Project", "space_group": "P-3m1", "cell": {"a": 4.261, "c": 6.738}, "sites": [["Mg", "1a", 0, 0, 0], ["Mg", "2d", "1/3", "2/3", 0.3573], ["As", "2d", "1/3", "2/3", 0.767]]}}, "values": {"formation_energy_eV_per_atom": -0.763, "energy_above_hull_meV_per_atom": 31, "cohesive_energy_eV_per_atom": 2.94, "band_gap_eV": 1.42, "gap_is_direct": false, "least_direct_gap_eV": 1.69, "density_g_per_cm3": 3.49, "volume_Å3_per_atom": 21.17, "magnetic_order": "none", "dimensions_of_bonding": 3, "is_polar": false, "nearest_neighbours_Å": {"Mg–As": 2.6}, "neighbours": {"Mg1": "6 As at 2.92 Å [MgAs₆ octahedron, angles 86 to 94°]", "Mg2": "4 As (3 at 2.60 and 1 at 2.75 Å) [MgAs₄ tetrahedron]", "As": "7 Mg (3 at 2.60, 1 at 2.75 and 3 at 2.92 Å)"}, "shortest_distances_of_other_pairs_Å": {"Mg–Mg": 3.12}, "lowest_mixture_of_other_formulas": [{"formula": "Mg4As3", "space_group": "I-43d", "share_of_atoms": 0.7, "formation_energy_eV_per_atom": -0.583, "structure_is_by_analogy": true}, {"formula": "Mg2As", "space_group": "I4/mmm", "share_of_atoms": 0.3, "formation_energy_eV_per_atom": -0.535, "structure_is_by_analogy": true}], "energy_above_that_mixture_meV_per_atom": -194}, "measured": ["Measured on Mg3As2 (cubic, Ia-3): band gap 2.6 eV.", "Measured on Mg3As2 (phase not stated): density 3.148 g/cm³ (298 K).", "Measured on Mg3As2 (Mn2O3 type, Ia-3): density 3.138 g/cm³ (X-ray).", "Measured on Mg3As2 (phase not stated): density 3.15 g/cm³ (298 K).", "Measured on Mg3As2 (phase not stated): formation enthalpy -440 kJ/mol (298 K, Knudsen effusion mass spectrometry).", "Measured on Mg3As2 (phase not stated): formation enthalpy -88.8 kcal/mol, or -0.77 eV/atom (298 K).", "Measured on Mg3As2 (cubic, Ia-3): formation enthalpy -421 kJ/mol.", "Measured on Mg3As2 (Pn-3m): volume 22.70 Å³/atom (diffraction)."], "notes_on_the_results": {"notes": ["Through its 6 As, Mg1 shares edges with 12 Mg, and corners with 12 Mg (Mg–As–Mg 123 to 166°). Through its 4 As, Mg2 shares edges with 6 Mg, and corners with 12 Mg (Mg–As–Mg 110 to 166°).", "The crystal lies 31 meV per atom above another structure of this formula, a measured one (COD 1011347) in space group Ia-3. That structure has a formation energy of −0.794 eV per atom and 23.7 Å³ per atom, and is listed with 40 atoms in its primitive cell. On its own mesh of k-points, that structure's gap is 1.8 eV in r²SCAN.", "The relaxed crystal is itself among the listed phases, one from the Materials Project, and the Materials Project or the COD lists a sample in its space group.", "No moments survive from a start with parallel spins.", "The band gap is indirect, from Γ to K. The least direct gap lies at Γ."]}, "run_times": {"relaxation_and_ground_state": ["r²SCAN single point, 2 runs (5 atoms): 4 s (108 k-points, spin-polarised) and 8 s (450 k-points) on 4 vCPUs.", "r²SCAN relaxation (5 atoms, 108 k-points, 4 steps): 3 s on 4 vCPUs (Intel Xeon 6975P-C).", "r²SCAN single point with band energies, 3 runs (5 atoms, 108 k-points): from 2 s (bands at 15 k-points) to 7 s (bands at 83 k-points) on 4 vCPUs, summing to 13 s.", "Together these used 1.9 vCPU-minutes."]}}